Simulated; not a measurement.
{"formula": "FeCo4", "space_group": "R-3m", "property": "magnetocrystalline anisotropy and orbital moments", "method": {"name": "r²SCAN with spin–orbit coupling, in the projected form, by second variation, summed by tetrahedra", "program": "dft", "known_error": "On 20 ferromagnetic metals in our tests, given their measured structures and orders, it had the measured easy direction for 16 and the anisotropy constant within a factor of two for 10, but another order can reverse its sign. r²SCAN has no unique form for spins that can tilt. On 60 random magnets with small cells, in the DFT code but with smearing, older PAW data and coarser k-meshes, the spin–orbit part in its multicollinear form, which we trust less, differed from the projected form's by a median of 21%, and had the other sign for 6. In the projected form, second variation came within 10% of self-consistent runs for 56 of the 58 of those that had both."}, "notes": ["Spin–orbit coupling is added to the collinear state by second variation. In r²SCAN the spin moments within atomic spheres are Fe 2.99, Co1 2.09, Co2 2.01 μB. The magnetic atoms are taken to be those of Fe, Co1 and Co2.", "The anisotropy is for 0 K, and includes the dipolar energy. We haven't tested the orbital moments against measurements.", "An element's sites are numbered as they come in the structure.", "The remaining notes are on the crystal's structure and ground state.", "r²SCAN puts the magnetic metals Cr, Fe and Co too low in energy beside many of their compounds, so one that has been made can seem unstable, most of all where that element is among its competing phases.", "r²SCAN can give a metal moments that are too large, or that the real one lacks, and can choose the wrong order."], "values": {"anisotropy_constant_MJ_per_m3": -0.4, "anisotropy_energy_meV_per_magnetic_atom": -0.028, "easy_plane_at_right_angles_to": "c", "direction_is_clear_of_the_k_point_error": true, "field_that_turns_it_out_of_the_plane_T": 0.46, "spin_magnetisation_T": 2.21, "orbital_moments_μB": {"spins along c": {"Fe": 0.049, "Co1": 0.077, "Co2": 0.064}, "spins along a": {"Fe": 0.05, "Co1": 0.077, "Co2": 0.067}}}, "measured": ["Measured on Fe0.2Co0.8 (alloy): saturation moment per atom 1.95 μB."], "structure": {"cell": {"a": 3.981, "c": 12.191}, "sites": [["Fe", "3a", 0, 0, 0], ["Co", "6c", 0, 0, 0.1979], ["Co", "6c", 0, 0, 0.4003]], "relaxed_in": "r²SCAN", "starting_structure": "a calculated one from the Alexandria database"}, "ground_state": {"method": "r²SCAN", "program": "dft", "energy_above_hull_meV_per_atom": 9, "magnetic_order": "ferromagnetic"}, "notes_on_the_results": {"notes": ["The spins lie in the plane at right angles to c. Along c they cost 0.0282 meV per magnetic atom more, so K = −0.40 MJ/m³, to within about 0.02 from the k-points and how they are summed.", "In meV per magnetic atom, the energy along a less that along c is made of −0.0290 from spin–orbit coupling in second variation with smearing, +0.0004 from removing the smearing and +0.0004 from the dipolar fields between the atoms (without a sample's shape). Half the change in each element's spin–orbit energy is Fe −0.0113, Co −0.0172. That splits what two elements cause together equally between them, and would add up to the first part if second order were exact.", "Orbital moments are means over a site's atoms, projected on orthogonalised (Löwdin) atomic orbitals, in second variation, and positive where parallel to the atom's spin.", "As a magnet it has no easy axis, and so no magnetic hardness.", "The dipolar part is summed over the spin density of the run without spin–orbit coupling. It leaves out each atom's field on itself, taking an atom to be all the points that lie nearest to it.", "In its projected form, r²SCAN sees the spin density only along the direction that is being tested, so a tilt of the spins away from that direction has no exchange field.", "The finest k-mesh has 5,400 points. The directions' energies are summed on it by tetrahedra, which have no smearing but converge more slowly with the k-mesh. The density, the spin and orbital moments and the elements' shares have a Gaussian smearing of 0.1 eV. The PAW data and the cutoff, of 561 eV, are the defaults of the DFT code."]}, "run_times": {"this_property": ["r²SCAN single point (5 atoms, 675 k-points, spin-polarised): 17 s on 4 vCPUs (Intel Xeon).", "NumPy and SciPy, dipolar sum over the spin density: 3 s on 4 vCPUs (Intel Xeon).", "r²SCAN single point with force-theorem magnetic anisotropy, continued from the converged state (5 atoms, 675 k-points, 5,400-point k-mesh for the non-self-consistent bands, spin-polarised): 2.8 min on 4 vCPUs (Intel Xeon).", "Together these used 12 vCPU-minutes."]}}